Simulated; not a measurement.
{"formula": "TaPt3Al2", "space_group": "P4/mmm", "property": "electric field gradients and quadrupole couplings", "method": {"name": "r²SCAN", "program": "dft", "known_error": "These runs use's own PAW data, which differ from the ground state's."}, "notes": ["The gradients are for atoms at rest. Vzz is the tensor's principal value of largest size. A coupling is the size of eQVzz/h, for the isotope's tabulated quadrupole moment Q (Stone, IAEA, INDC(NDS)-0833, 2021). A site's number counts its element's sites in the structure's order.", "Spin–orbit coupling is left out, which can move the gradients at and beside Ta and Pt. In our tests it moved some heavy elements' by next to nothing, and Bi's in Bi₂Se₃ by over half."], "caution": "Some of these results are doubtful; see the notes after them.", "structure": {"cell": {"a": 2.839, "c": 11.112}, "sites": [["Ta", "1a", 0, 0, 0], ["Pt", "1d", 0.5, 0.5, 0.5], ["Pt", "2h", 0.5, 0.5, 0.1834], ["Al", "2g", 0, 0, 0.3394]], "relaxed_in": "r²SCAN", "starting_structure": "a calculated one from the Alexandria database"}, "values": {"sites": {"Ta": {"Vzz_1e21_V_per_m2": 5.93, "asymmetry": 0.0, "isotope": "181Ta", "quadrupole_coupling_size_MHz": 455, "highest_NQR_line_MHz": 97.4}, "Pt1": {"Vzz_1e21_V_per_m2": 12.7, "asymmetry": 0.0, "Vzz_axis": "along c"}, "Pt2": {"Vzz_1e21_V_per_m2": -5.49, "asymmetry": 0.0, "Vzz_axis": "along c"}, "Al": {"Vzz_1e21_V_per_m2": -0.57, "asymmetry": 0.0, "isotope": "27Al", "quadrupole_coupling_size_MHz": 2.03, "highest_NQR_line_MHz": 0.608}}}, "ground_state": {"method": "r²SCAN", "program": "dft", "energy_above_hull_meV_per_atom": 87, "magnetic_order": "none"}, "notes_on_the_results": {"notes": ["At Pt2, a coarser mesh of k-points changes the gradient by 6%.", "By Löwdin's projections in the DFT code, Pt1's d orbitals hold 9.06 electrons, and dxy + dx²−y² − (dxz + dyz)/2 − dz² is −0.06, with z along the axis of Vzz; Pt2's d orbitals hold 8.94 electrons, and dxy + dx²−y² − (dxz + dyz)/2 − dz² is −0.01, with z along the axis of Vzz. These counts move charge from anions to cations, so they compare only between sites with like neighbours, and to about 0.03 electron. A positive imbalance makes Vzz more positive, but uneven p orbitals, which aren't counted, often outweigh it.", "The gradient at Pt1 and Pt2 is what is left of large parts that cancel.", "At Ta and Al, a coarser mesh of k-points may change the gradient by up to a quarter, or by 0.04 × 10²¹ V/m² where it is small.", "We haven't compared a gradient at Pt1 and Pt2 with measurement, so the known error doesn't cover it."]}, "run_times": {"this_property": ["r²SCAN single point with electric field gradients (6 atoms, 4,410 k-points): 1.8 min on 4 vCPUs (Intel Xeon).", "r²SCAN single point with electric field gradients on a coarser k-mesh as a check (6 atoms, 1,936 k-points): 35 s on 4 vCPUs (Intel Xeon).", "r²SCAN single point (6 atoms, 972 k-points): 14 s on 4 vCPUs (Intel Xeon).", "Together these used 11 vCPU-minutes."]}}